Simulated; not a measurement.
{"formula": "C24H24N2O2", "space_group": "P-1", "property": "Bader charges", "method": {"name": "r²SCAN+rVV10, with Bader's analysis of the density", "program": "our DFT code", "known_error": "In our tests on over 100 crystals, our DFT code's and VASP's mean charges of an element differed by 0.01 e in the median, and by about 0.3 e at most, in perchlorates, where our DFT code's match a calculation with all the electrons."}, "notes": ["Sites are numbered by element in the order of the structure's list, and are given only where an element's atoms differ by 0.05 e or more.", "A Bader charge is not an oxidation state: in a salt it's usually smaller, and in an alloy it also counts how the atoms share the space.", "Our own script averages the atoms' charges, and gives any maximum of the density on a bond between two like atoms of a non-metal or metalloid to those atoms."], "caution": "The crystal's structure or ground state is in some doubt; see the notes after the results.", "values": {"mean_charges_e": {"C": 0.17, "H": 0.03, "O": -1.14, "N": -1.25}, "charges_of_unlike_sites_e": {"C1": 0.07, "C2": 1.04, "C3": 0.93, "C4": 0.0, "C5": 0.02, "C6": -0.02, "C7": -0.05, "C8": 0.03, "C9": -0.01, "C10": -0.04, "C11": 0.03, "C12": 0.04, "H1": 0.0, "H2": 0.02, "H3": 0.05, "H4": 0.0, "H5": 0.01, "H6": 0.0, "H7": -0.01, "H8": 0.03, "H9": 0.08, "H10": 0.07, "H11": 0.07, "H12": 0.03}, "mean_basin_volumes_Å3": {"C": 9.0, "H": 6.7, "O": 17.8, "N": 21.2}}, "structure": {"cell": {"a": 4.513, "b": 9.186, "c": 11.889, "alpha": 104.78, "beta": 96.89, "gamma": 97.6}, "sites": [["C", "2i", 0.0017, 0.2577, 0.4558], ["C", "2i", 0.068, 0.3487, 0.296], ["C", "2i", 0.1164, 0.8261, 0.4707], ["C", "2i", 0.1186, 0.7647, 0.6588], ["C", "2i", 0.2576, 0.0121, 0.8144], ["C", "2i", 0.2683, 0.3829, 0.4927], ["C", "2i", 0.3117, 0.4384, 0.3956], ["C", "2i", 0.3731, 0.8778, 0.7352], ["C", "2i", 0.3953, 0.2617, 0.9735], ["C", "2i", 0.4121, 0.3862, 0.707], ["C", "2i", 0.4554, 0.4434, 0.6021], ["C", "2i", 0.4861, 0.87, 0.1038], ["H", "2i", 0.102, 0.9676, 0.8666], ["H", "2i", 0.1252, 0.0662, 0.7584], ["H", "2i", 0.1805, 0.3862, 0.7249], ["H", "2i", 0.2668, 0.3204, 0.9203], ["H", "2i", 0.242, 0.2208, 0.0276], ["H", "2i", 0.3294, 0.8274, 0.1563], ["H", "2i", 0.3539, 0.9251, 0.0482], ["H", "2i", 0.4203, 0.6548, 0.9675], ["H", "2i", 0.4333, 0.5444, 0.2149], ["H", "2i", 0.4518, 0.2682, 0.6902], ["H", "2i", 0.527, 0.9216, 0.6826], ["H", "2i", 0.4973, 0.822, 0.7924], ["O", "2i", 0.0179, 0.3629, 0.1971], ["N", "2i", 0.2179, 0.8947, 0.4109]], "relaxed_in": "r²SCAN+rVV10", "starting_structure": "a measured one from the Crystallography Open Database"}, "ground_state": {"method": "r²SCAN+rVV10", "program": "our DFT code", "energy_above_hull_meV_per_atom": 193, "magnetic_order": "none"}, "notes_on_the_results": {"notes": ["The basins leave out 3% of the cell, where the density is under 0.001 electrons per bohr³.", "The remaining notes are on the crystal's structure and ground state.", "Its volume ends 9% smaller than in the measured structure from which it began. The calculation leaves out thermal and zero-point expansion.", "In our tests on crystals of molecules, so narrow a gap in r²SCAN+rVV10 was typically 25 to 40% narrower than HSE06's, which may itself be too narrow."]}, "run_times": {"this_property": ["Our DFT code, r²SCAN+rVV10 single point with Bader charges (52 atoms, 96 k-points): 53 s on 16 vCPUs (Intel Xeon)."]}}